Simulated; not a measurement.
{"formula": "BaAgCrSe3", "space_group": "P2_1/m", "property": "orbital make-up of the electronic states", "method": {"name": "r²SCAN, with Löwdin's projections of the states", "program": "our DFT code", "known_error": "In our tests on 61 crystals, our DFT code and VASP agreed within 0.05 eV on a centre and 1 point on a share nine times in ten, but another choice of orbitals often changes a share by 10 to 60% of itself, and typically moves a centre by 0.1 eV, or by 0.3 for an early metal's d and 0.7 for a metal's p."}, "notes": ["Our DFT code projects the states on free atoms' orbitals, made orthogonal by Löwdin's method, and our own script averages over energy, so counts and shares are approximate.", "A shell's centre is the mean energy of the middle 80% of its filled states, over all its element's atoms, and its marks are the means around their 10% and 90% points. Its count includes its share of the bonds, so a formally empty shell has one too.", "Energies are from the valence-band top, and states are counted down to −12 eV, or −17 for Ba 5p, Cr 3d and Se 4p. A shell may have gaps between its marks, so its centre is a mean and needn't be a level. Weight in a distant band can pull a mark far out, and the centre too.", "The shares of the highest filled and the lowest empty state are means over any states that are degenerate with them. Those within 0.3 eV can differ, since a flatter band nearby can outweigh that state.", "The rest of the states lies in shells that aren't named, such as most elements' outer s, or in no orbital, as between the atoms. Most metals' empty p shells aren't projected on, so their neighbours' counts and shares take in part of that weight.", "The empty d shell of Ba is projected on for the shares, and not for the counts.", "The d shell of Ba is wide enough to take in part of the neighbours' states, so its weight in the filled states can be too high.", "These states are calculated without spin–orbit coupling, which would split Ba 5p and Se 4p.", "The remaining notes are on the crystal's structure and ground state.", "r²SCAN can choose the wrong magnetic order, or give one to a crystal that really has none."], "caution": "The crystal's structure or ground state is in some doubt; see the notes after the results.", "structure": {"cell": {"a": 7.901, "b": 4.066, "c": 9.537, "beta": 108.36}, "sites": [["Ag", "2e", 0.0837, 0.25, 0.0969], ["Ba", "2e", 0.2321, 0.25, 0.7718], ["Cr", "2e", 0.672, 0.25, 0.6456], ["Se", "2e", 0.1173, 0.25, 0.3773], ["Se", "2e", 0.5412, 0.25, 0.3702], ["Se", "2e", 0.7127, 0.25, 0.9387]], "relaxed_in": "r²SCAN", "starting_structure": "a calculated one from the Open Quantum Materials Database"}, "values": {"filled_shells": {"Ag 4d": {"electrons_per_atom": 9.8, "centre_eV": -4.21, "lower_mark_eV": -5.2, "upper_mark_eV": -2.1}, "Ba 5p": {"electrons_per_atom": 6.0, "centre_eV": -13.38, "lower_mark_eV": -14.1, "upper_mark_eV": -12.5}, "Cr 3d": {"electrons_per_atom": 4.7, "centre_eV": -2.49, "lower_mark_eV": -4.6, "upper_mark_eV": -1.3}, "Se 4p": {"electrons_per_atom": 4.9, "centre_eV": -2.84, "lower_mark_eV": -4.9, "upper_mark_eV": -1.0}}, "shares_within_0.3_eV_of_the_valence_band_top_percent": {"Se 4p": 76, "Ag 4d": 15, "Ba 5d": 3, "Cr 3d": 3, "the rest": 2}, "shares_within_0.3_eV_of_the_conduction_band_bottom_percent": {"Cr 3d": 50, "Se 4p": 33, "Ba 5d": 6, "Ag 4d": 1, "the rest": 10}, "shares_of_the_highest_filled_state_percent": {"Se 4p": 81, "Ag 4d": 15, "Ba 5d": 2, "Cr 3d": 1, "the rest": 1}, "shares_of_the_lowest_empty_state_percent": {"Cr 3d": 51, "Se 4p": 20, "Ba 5d": 16, "the rest": 12}}, "ground_state": {"method": "r²SCAN", "program": "our DFT code", "energy_above_hull_meV_per_atom": 52, "magnetic_order": "antiferromagnetic", "kind_of_order_is_decided_in_this_method": false}, "notes_on_the_results": {"notes": ["The highest energy at which Ba 5p holds most of the states is −13.08 eV, with no empty range between that and the next filled states.", "The remaining notes are on the crystal's structure and ground state.", "The magnetic order is undecided, since the lowest states are too close to rank with confidence.", "The gap depends on the order: in r²SCAN and on the same k-points, another state, with a net moment of 3.0 μB per formula unit, has a gap that is 0.11 eV narrower.", "Without a U, the gap in r²SCAN of a compound with moments on an open d shell can be several times too narrow."]}, "run_times": {"this_property": ["Our DFT code, r²SCAN single point with density of states, 2 runs (24 atoms, 84 k-points, 336-point k-mesh for the density of states, spin-polarised): 2.4 to 2.6 min each on 16 vCPUs (AMD EPYC).", "Of these, the runs added for the analysis of the shells (methods run: r²SCAN) used 42 vCPU-minutes.", "Of these, the runs added for the analysis of the band edges (methods run: r²SCAN) used 38 vCPU-minutes.", "A calculation may also rest on runs that weren't added for it."]}}